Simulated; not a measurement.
{"formula": "Ca3P2", "space_group": "C2/m", "property": "band gap", "method": {"name": "HSE06, without phonons or spin–orbit coupling, but for the values that name the coupling", "program": "dft", "known_error": "In our tests on 150 semiconductors to which it gave 1 to 4 eV, HSE06 missed the measured gap by 0.3 eV on average, and was up to about 1 eV too narrow in ionic ones."}, "notes": ["HSE06's band edges were sought on its k-mesh, at points where the ground state's bands lie at or near their edges, and where its own levels pointed to a narrower gap. So a place that symmetry doesn't fix is usually taken from those bands, and is only rough.", "Coordinates of k are in the reciprocal axes of the conventional cell."], "structure": {"cell": {"a": 16.991, "b": 4.459, "c": 10.763, "beta": 98.31}, "sites": [["Ca", "2a", 0, 0, 0], ["Ca", "4i", 0.0278, 0, 0.6596], ["Ca", "4i", 0.2945, 0, 0.3728], ["Ca", "4i", 0.3265, 0, 0.0271], ["Ca", "4i", 0.3705, 0, 0.712], ["P", "4i", 0.1395, 0, 0.4831], ["P", "4i", 0.182, 0, 0.1369], ["P", "4i", 0.4666, 0, 0.186]], "relaxed_in": "r²SCAN+rVV10", "starting_structure": "a calculated one from the Open Quantum Materials Database"}, "values": {"band_gap_eV": 2.42, "gap_type": "indirect", "valence_top_at": "Γ", "conduction_bottom_at": "zone-boundary point k = (0.5, 0.5, −0.5)", "least_direct_gap_eV": 2.56, "least_direct_gap_at": "near k = (0.5, 0, 0.11)", "band_gap_with_spin_orbit_eV": 2.42}, "ground_state": {"method": "r²SCAN+rVV10", "program": "dft", "energy_above_hull_meV_per_atom": 0, "band_gap_eV": 2.0, "magnetic_order": "none"}, "notes_on_the_results": {"notes": ["Spin–orbit coupling doesn't change the gap in r²SCAN on this structure, and so is taken not to change HSE06's."]}, "run_times": {"this_property": ["HSE06 single point with band energies (15 atoms, 30 k-points, bands at 6 k-points): 30 s on 16 vCPUs (AMD EPYC).", "r²SCAN single point (15 atoms, 30 k-points): 10 s on 4 vCPUs (AMD EPYC).", "r²SCAN single point (15 atoms, 108 k-points): 9 s on 16 vCPUs (AMD EPYC).", "r²SCAN single point with band energies, 2 runs (15 atoms, 30 k-points): 9 s (bands at 44 k-points) and 12 s (bands at 63 k-points) on 16 vCPUs (AMD EPYC).", "r²SCAN single point with band energies (15 atoms, 30 k-points, bands at 10 k-points): 14 s on 4 vCPUs (AMD EPYC).", "r²SCAN+SOC single point with band energies (15 atoms, 30 k-points, with a search for the band edges over many further k-points): 16 s on 16 vCPUs (AMD EPYC).", "Together these used 22 vCPU-minutes.", "Of these, the runs added for a study of the band edges with spin–orbit coupling (methods run: r²SCAN, r²SCAN+SOC) used 14 vCPU-minutes.", "A calculation may also rest on runs that weren't added for it."]}}